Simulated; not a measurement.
{"formula": "CsCuC2", "space_group": "P4_2/mmc", "property": "orbital make-up of the electronic states", "method": {"name": "r²SCAN, with Löwdin's projections of the states", "program": "our DFT code", "known_error": "In our tests on 61 crystals, our DFT code and VASP agreed within 0.05 eV on a centre and 1 point on a share nine times in ten, but another choice of orbitals often changes a share by 10 to 60% of itself, and typically moves a centre by 0.1 eV, or by 0.3 for an early metal's d and 0.7 for a metal's p."}, "notes": ["Our DFT code projects the states on free atoms' orbitals, made orthogonal by Löwdin's method, and our own script averages over energy, so counts and shares are approximate.", "A shell's centre is the mean energy of the middle 80% of its filled states, over all its element's atoms, and its marks are the means around their 10% and 90% points. Its count includes its share of the bonds, so a formally empty shell has one too.", "Energies are from the valence-band top, and states are counted down to −12 eV, or −17 for Cs 5p and C 2p. A shell may have gaps between its marks, so its centre is a mean and needn't be a level. Weight in a distant band can pull a mark far out, and the centre too.", "The shares of the highest filled and the lowest empty state are means over any states that are degenerate with them. Those within 0.3 eV can differ, since a flatter band nearby can outweigh that state.", "The empty d shell of Cs isn't projected on, so the other atoms' shares take in part of that weight.", "These states are calculated without spin–orbit coupling, which would split Cs 5p.", "The remaining notes are on the crystal's structure and ground state.", "In an intermetallic compound, boride, carbide or silicide of a transition metal, the gap in r²SCAN can be too wide as well as too narrow."], "caution": "Some of these results are doubtful; see the notes after them.", "structure": {"cell": {"a": 4.906, "c": 9.311}, "sites": [["Cs", "2e", 0, 0, 0.25], ["Cu", "2b", 0.5, 0.5, 0], ["C", "4k", 0.1271, 0.5, 0.5]], "relaxed_in": "r²SCAN", "starting_structure": "a calculated one from the Materials Cloud three-dimensional crystals database, as copied in the data set Massive Atomic Diversity"}, "values": {"filled_shells": {"Cs 5p": {"electrons_per_atom": 6.0, "centre_eV": -7.93, "lower_mark_eV": -8.1, "upper_mark_eV": -7.7}, "Cu 3d": {"electrons_per_atom": 9.6, "centre_eV": -1.39, "lower_mark_eV": -3.1, "upper_mark_eV": -0.6}, "C 2p": {"electrons_per_atom": 3.3, "centre_eV": -2.81, "lower_mark_eV": -8.4, "upper_mark_eV": -0.5}}, "shares_within_0.3_eV_of_the_valence_band_top_percent": {"Cu 3d": 52, "C 2p": 46, "the rest": 2}, "shares_within_0.3_eV_of_the_conduction_band_bottom_percent": {"C 2p": 50, "Cu 3d": 1, "the rest": 49}, "shares_of_the_highest_filled_state_percent": {"C 2p": 50, "Cu 3d": 48, "the rest": 2}, "shares_of_the_lowest_empty_state_percent": {"C 2p": 51, "the rest": 49}}, "ground_state": {"method": "r²SCAN", "program": "our DFT code", "energy_above_hull_meV_per_atom": 265, "magnetic_order": "none"}, "notes_on_the_results": {"notes": ["The highest energy at which Cs 5p holds most of the states is −7.67 eV, and the next band begins 0.65 eV above that.", "The rest of the states lies in shells that aren't named, such as most elements' outer s, or in no orbital, as between the atoms. At the conduction-band bottom it is so large that the named shells are a poor description. Most metals' empty p shells aren't projected on, so their neighbours' counts and shares take in part of that weight."]}, "run_times": {"this_property": ["Our DFT code, r²SCAN single point with density of states (8 atoms, 75 k-points, 864-point k-mesh for the density of states): 9 s on 16 vCPUs (AMD EPYC)."]}}